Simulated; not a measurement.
{"formula": "Ba5In6", "space_group": "P-6m2", "property": "plasma frequency and Fermi velocity", "method": {"name": "r²SCAN", "program": "The DFT code and BoltzTraP2 26.3.1", "known_error": "In our tests on 28 metals, its plasma frequencies missed the measured ones by 13% in the median and were mostly too high, most of all in the magnets Fe and FeSn, at 1.7 and 2.6 times the measured."}, "notes": ["BoltzTraP2 interpolated the bands from 288 irreducible k-points. The sums over the Fermi surface are at 300 K, without spin–orbit coupling. The plasma frequency is Drude's, unscreened. All electrons are taken to have one mean free path λ, which isn't calculated. Correlations that make electrons heavier are left out.", "These are the figures of the magnetic order that is given, and can change much with that order."], "caution": "The crystal's structure or ground state is in some doubt; see the notes after the results.", "structure": {"cell": {"a": 6.36, "c": 11.651}, "sites": [["Ba", "1a", 0, 0, 0], ["Ba", "2h", "1/3", "2/3", 0.3291], ["Ba", "2i", "2/3", "1/3", 0.2031], ["In", "1c", "1/3", "2/3", 0], ["In", "2g", 0, 0, 0.3016], ["In", "3k", 0.8251, 0.1749, 0.5]], "relaxed_in": "r²SCAN", "starting_structure": "a calculated one from the Open Quantum Materials Database"}, "values": {"plasma_frequency_eV": 1.99, "rms_fermi_velocity_1e5_m_per_s": 3.14, "resistivity_times_mean_free_path_1e-16_ohm_m2": 43.1, "lowest_plasma_frequency_eV": 1.96, "highest_plasma_frequency_eV": 2.04, "resistivity_times_mean_free_path_along_best_axis_1e-16_ohm_m2": 42.2, "resistivity_times_mean_free_path_along_worst_axis_1e-16_ohm_m2": 43.5, "spin_polarisation_of_current_percent": 1}, "ground_state": {"method": "r²SCAN", "program": "dft", "energy_above_hull_meV_per_atom": 43, "magnetic_order": "ferromagnetic", "kind_of_order_is_decided_in_this_method": false}, "notes_on_the_results": {"notes": ["The plasma frequency is 1.96 eV in the ab plane and 2.04 along c, with a root mean square of 1.99.", "The resistivity times λ is 43.5 × 10⁻¹⁶ Ω m² in the ab plane and 42.2 along c, with a harmonic mean of 43.1.", "The mean plasma frequency is 1.41 eV for the majority spin and 1.40 eV for the minority spin, which add in squares. In these sums the two spins have 0.24 and 0.33 states per eV and atom, with root-mean-square velocities of 3.45 and 2.90 × 10⁵ m/s. With one relaxation time, the current's spin polarisation is 1%, in favour of the majority spin.", "The remaining notes are on the crystal's structure and ground state.", "The magnetic order is undecided, since the lowest states are too close to rank with confidence. DFT often gives a metal weak moments that the real one lacks, so this one's may not be real."]}, "run_times": {"this_property": ["r²SCAN single point with band energies, 7 runs (11 atoms, 384 k-points, spin-polarised): from 35 s (bands at 30 k-points) to 1.7 min (bands at 320 k-points) on 16 vCPUs (AMD EPYC), summing to 7.9 min.", "BoltzTraP2, band interpolation and Boltzmann transport, 4 runs (11 atoms, 13 bands): from 4 s (30 irreducible k-points) to 6 s (288 irreducible k-points) on 4 vCPUs (AMD EPYC), summing to 19 s.", "Together these used 2.1 vCPU-hours."]}}